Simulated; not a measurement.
{"formula": "Rb2KMnCl6", "space_group": "P2_1/c", "property": "electric field gradients and quadrupole couplings", "method": {"name": "r²SCAN+U+rVV10 (U = 1.7 eV on Mn)", "program": "dft", "known_error": "In our tests on 74 crystals, none a known magnet or with a U, 83 quadrupole couplings lay typically 10% from the measured ones, but small ones can be far off, and in four salts with nearly degenerate d orbitals Fe's Mössbauer splittings were mostly 1.6 to 3 times too large."}, "notes": ["The gradients are for atoms at rest. Vzz is the tensor's principal value of largest size. A coupling is the size of eQVzz/h, for the isotope's tabulated quadrupole moment Q (Stone, IAEA, INDC(NDS)-0833, 2021). A site's number counts its element's sites in the structure's order.", "The gradients are those of the magnetic state, whose order, uneven filling of the orbitals or slight distortion can give a site a gradient or an asymmetry that the structure's symmetry forbids. Where it makes a site's atoms differ, the largest is given. An NQR line leaves out the hyperfine field of that order, which would split it.", "The remaining notes are on the crystal's structure and ground state.", "In our tests on five chlorides and bromides, the gap in r²SCAN with a U was up to 1.5 eV too narrow.", "r²SCAN+U+rVV10 can choose the wrong magnetic order, or give one to a crystal that really has none."], "caution": "The crystal's structure or ground state is in some doubt; see the notes after the results.", "values": {"sites": {"Rb": {"Vzz_1e21_V_per_m2": 1.77, "asymmetry": 0.5, "isotope": "87Rb", "quadrupole_coupling_size_MHz": 5.73, "highest_NQR_line_MHz": 2.98}, "K": {"Vzz_1e21_V_per_m2": -2.19, "asymmetry": 0.36, "isotope": "39K", "quadrupole_coupling_size_MHz": 3.19, "highest_NQR_line_MHz": 1.63}, "Mn": {"Vzz_1e21_V_per_m2": -5.65, "asymmetry": 0.21, "isotope": "55Mn", "quadrupole_coupling_size_MHz": 45.1, "highest_NQR_line_MHz": 13.4}, "Cl1": {"Vzz_1e21_V_per_m2": 15.7, "asymmetry": 0.03, "Vzz_axis": "towards a neighbouring Mn", "isotope": "35Cl", "quadrupole_coupling_size_MHz": 30.9, "highest_NQR_line_MHz": 15.5}, "Cl2": {"Vzz_1e21_V_per_m2": 14.8, "asymmetry": 0.03, "Vzz_axis": "towards a neighbouring Mn", "isotope": "35Cl", "quadrupole_coupling_size_MHz": 29.2, "highest_NQR_line_MHz": 14.6}, "Cl3": {"Vzz_1e21_V_per_m2": 5.85, "asymmetry": 0.25, "Vzz_axis": "towards a neighbouring Mn", "isotope": "35Cl", "quadrupole_coupling_size_MHz": 11.6, "highest_NQR_line_MHz": 5.84}}}, "structure": {"cell": {"a": 7.214, "b": 7.777, "c": 12.622, "beta": 124.91}, "sites": [["Rb", "4e", 0.2794, 0.07, 0.755], ["K", "2a", 0, 0, 0], ["Mn", "2d", 0.5, 0, 0.5], ["Cl", "4e", 0.2089, 0.0165, 0.2834], ["Cl", "4e", 0.2652, 0.6652, 0.0345], ["Cl", "4e", 0.3659, 0.222, 0.0443]], "relaxed_in": "r²SCAN+U+rVV10 (U = 1.7 eV on Mn)", "starting_structure": "a calculated one from the Alexandria database"}, "ground_state": {"method": "r²SCAN+U+rVV10", "program": "dft", "energy_above_hull_meV_per_atom": 34, "magnetic_order": "ferromagnetic", "kind_of_order_is_decided_in_this_method": false}, "notes_on_the_results": {"notes": ["By Löwdin's projections, Cl1's p orbital along the axis of Vzz holds 1.69 electrons, and the two across it 1.95 each on average; Cl2's p orbital along the axis of Vzz holds 1.71 electrons, and the two across it 1.95 each on average; Cl3's p orbital along the axis of Vzz holds 1.86 electrons, and the two across it 1.95 each on average. These counts move charge from anions to cations, so they compare only between sites with like neighbours, and to about 0.03 electron. In our tests such counts followed large changes of a gradient, but not always those of about 10%.", "The remaining notes are on the crystal's structure and ground state.", "The magnetic order is undecided, since the lowest states are too close to rank with confidence. The spins lie 7.2 Å or more apart and hardly couple, so they would be paramagnetic at all but the lowest temperatures.", "The electrons with a U may settle in several states, and this is the lowest that a search found in this cell."]}, "run_times": {"this_property": ["r²SCAN+U+rVV10 single point with electric field gradients (20 atoms, 72 k-points, spin-polarised): 79 s on 16 vCPUs (Intel Xeon).", "r²SCAN+U+rVV10 single point (20 atoms, 72 k-points, spin-polarised): 85 s on 16 vCPUs (Intel Xeon).", "Together these used 44 vCPU-minutes."]}}